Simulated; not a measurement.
{"formula": "Ag3TaSe4", "space_group": "P-43m", "property": "Pockels effect", "method": {"name": "r²SCAN perturbation theory for χ⁽²⁾, the Raman tensors and the Born charges, and r²SCAN+rVV10 finite displacements for the vibrations at Γ, in a clamped cell at 0 K and at low optical frequency", "program": "The DFT code, with our own scripts for combining those by Veithen, Gonze and Ghosez's formula", "known_error": "In our tests on ten bulk crystals with gaps over 1.5 eV in r²SCAN, a main entry was typically 16% from the measured one and 0.6 to 1.3 times it, but three or four times off against films of AlN and GaN, and other entries were rougher."}, "notes": ["r is in Voigt's notation, with x, y and z along a, b and c. Symmetry gives the entries that aren't listed, and all change sign in the inverted crystal.", "Each largest value is over all polarisations of the light and directions of the field. The field's sense, which isn't given, is the one that makes r positive, and its parts' signs follow that.", "A field E changes the refractive index n by −n³rE/2.", "A direction in square brackets is a lattice vector's.", "The values leave out spin–orbit coupling.", "The remaining notes are on the crystal's structure and ground state.", "r²SCAN+rVV10 puts Cu's and Ag's filled d levels too high, so such a compound's gap is typically 0.6 to 1.1 eV too narrow, and can close."], "structure": {"cell": {"a": 6.152}, "sites": [["Ag", "3c", 0, 0.5, 0.5], ["Ta", "1b", 0.5, 0.5, 0.5], ["Se", "4e", 0.2679, 0.2679, 0.2679]], "relaxed_in": "r²SCAN+rVV10", "starting_structure": "a calculated one, made by putting other elements into a structure from the Materials Project or the Crystallography Open Database and relaxing it with the learned potential PET-OMat"}, "values": {"largest_r_pm_per_V": 0.3, "largest_n3r_pm_per_V": 3.57, "largest_n3r_over_the_permittivity_along_the_field_pm_per_V": 0.65, "of_the_largest_r": {"light_polarised": "along [111]", "field": "along [111]", "electrons_part_pm_per_V": 0.52, "ions_part_pm_per_V": -0.22, "clamped_permittivity_along_the_field": 5.53, "vibrations_that_give_most": [{"frequency_cm-1": 99, "part_pm_per_V": -0.3, "kinetic_energy": "40% on Ag, 33% on Se and 28% on Ta"}, {"frequency_cm-1": 250, "part_pm_per_V": 0.08, "kinetic_energy": "58% on Se and 38% on Ta"}]}, "r_pm_per_V": {"r41": 0.26}, "electrons_parts_pm_per_V": {"r41": 0.45}, "ions_parts_pm_per_V": {"r41": -0.19}, "refractive_index": 2.274}, "ground_state": {"method": "r²SCAN+rVV10", "program": "dft", "energy_above_hull_meV_per_atom": 11, "magnetic_order": "none"}, "notes_on_the_results": {"notes": ["The electrons' response keeps r²SCAN's own gap, which is about 1.9 eV on its k-mesh, though a mesh can miss the band edges. The cell is clamped, as above its acoustic resonances, so the part that a piezoelectric strain adds is left out.", "The product n³r is largest for about the same light and field as r.", "The ratio of n³r to the clamped permittivity along the field is largest for about the same light and field as r."]}, "run_times": {"this_property": ["r²SCAN DFPT Raman tensors and χ⁽²⁾ with their ground state (8 atoms, 4×4×4 k-mesh, further k-points of its own for the field's response): 26 s on 16 vCPUs (AMD EPYC).", "r²SCAN+rVV10 finite-difference Γ-point phonons with their ground state (8 atoms, 54 k-points): 17 s on 16 vCPUs (AMD EPYC).", "r²SCAN DFPT permittivity and Born charges with their ground state (8 atoms, 54 k-points, further k-points of its own for the field's response): 26 s on 4 vCPUs (AMD EPYC).", "Together these used 13 vCPU-minutes."]}}